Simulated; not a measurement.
{"formula": "CuCo11O16", "space_group": "P2/m", "property": "magnetic ground state among collinear orders", "method": {"name": "r²SCAN+U (U = 2.3 eV on Co)", "program": "dft", "known_error": "On oxides and halides with a U in our tests, it told rightly whether a magnet has a net moment or is an antiferromagnet in 158 of 184, missed measured ordered moments by 0.3 μB on average, and gave an order to 10 of 11 that really have none. Its competing phases and elements may have used any of our builds. Put on one zero, their energies agreed within 0.13 meV per atom in nine of ten, but about one magnetic run in fifty ended in another state."}, "notes": ["The moments are spins alone, and a site's is that within a sphere whose radius is about 0.4 of its atom's shortest bond.", "A label such as Co4 counts that element's sites, in the structure's order.", "r²SCAN binds monovalent Cu in oxides too weakly against divalent Cu and the metal, by about 0.1 eV for each Cu atom in our test against measurement. So it makes Cu₂O unstable against CuO and Cu, though the real one is stable."], "caution": "Some of these results are doubtful; see the notes after them.", "values": {"magnetic_order": "antiferromagnetic", "kind_of_order_is_decided_in_this_method": true, "net_moment_μB_per_formula_unit": 0.0, "site_moments_μB": {"Cu": [0.97, -0.97], "Co4": [2.46, -2.46], "Co5": [2.42, -2.42], "O1": [0.18, -0.18], "O2": [0.03, -0.03], "O3": [0.03, -0.03], "O4": [0.04, -0.04], "O5": [0.04, -0.04], "O6": [0.1, -0.1]}, "list_of_orders": [{"order": "the ground state's order (spins opposed in all of the Co5–Cu pairs at 3.36 Å, none of the Co4–Cu pairs at 3.36 Å, half of the Co4–Co4 pairs at 3.50 Å and all of the Co4–Cu pairs at 5.26 Å)", "energy_meV_per_magnetic_atom": -32}, {"order": "spins opposed in all of the Co5–Cu pairs at 3.36 Å, all of the Co4–Cu pairs at 3.36 Å, half of the Co4–Co4 pairs at 3.50 Å and all of the Co4–Cu pairs at 5.26 Å", "energy_meV_per_magnetic_atom": -32}, {"order": "spins opposed in all of the Co5–Cu pairs at 3.36 Å, none of the Co4–Cu pairs at 3.36 Å, half of the Co4–Co4 pairs at 3.50 Å and none of the Co4–Cu pairs at 5.26 Å", "energy_meV_per_magnetic_atom": -31}, {"order": "parallel spins", "energy_meV_per_magnetic_atom": 0}]}, "structure": {"cell": {"a": 5.741, "b": 5.727, "c": 8.098, "beta": 90.27}, "sites": [["Cu", "1a", 0, 0, 0], ["Co", "1d", 0.5, 0, 0], ["Co", "1f", 0, 0.5, 0.5], ["Co", "1h", 0.5, 0.5, 0.5], ["Co", "2m", 0.249, 0, 0.376], ["Co", "2n", 0.2496, 0.5, 0.1257], ["Co", "4o", 0.2528, 0.2506, 0.7488], ["O", "2m", 0.0328, 0, 0.7566], ["O", "2m", 0.4746, 0, 0.7634], ["O", "2n", 0.0294, 0.5, 0.736], ["O", "2n", 0.4738, 0.5, 0.7352], ["O", "4o", 0.2505, 0.2789, 0.5134], ["O", "4o", 0.2577, 0.2271, 0.9842]], "relaxed_in": "r²SCAN+U (U = 2.3 eV on Co)", "starting_structure": "a calculated one from the Materials Project"}, "ground_state": {"method": "r²SCAN+U", "program": "dft", "energy_above_hull_meV_per_atom": 5}, "notes_on_the_results": {"notes": ["By their coarse meshes of k-points, the list's energies can be several meV off.", "One compound that might be among its lowest competing phases, Cu₅Co₁₉O₃₂ (structure by analogy, space group R3m, with 56 atoms in its primitive cell), went uncalculated, so the energy above the hull may be too low.", "Spins are opposed in all of the Co5–Cu pairs at 3.36 Å and in half of the Co4–Co4 pairs at 3.50 Å. The spins form alternating (101) layers, 1.2 to 1.8 Å apart.", "This is the lowest state found from 45 collinear starts. The list's distances and energies, per magnetic atom, are from rougher runs with fewer k-points, on the structure relaxed from parallel spins. With the two compared states relaxed and with the full k-points, this state lies 33 meV per magnetic atom below parallel spins. In rougher runs, whose k-points may differ, another magnetic order lies only 3.0 meV per magnetic atom above the one that is given, and has a gap in r²SCAN+U that is about 0.3 eV narrower. The list leaves out further states, from −31 up. The atoms that count as magnetic here are all of the Cu and 4/11 of the Co.", "The electrons with a U may settle in several states, and this is the lowest that a search found in this cell. A run that starts from free atoms' orbitals, with high parallel spins, ends instead in a metal. That lies 296 meV per atom above the lowest state that a search of the orbitals finds, with both on a starting guess that a learned potential had relaxed and DFT hadn't.", "The crystal has moments on Cu, which has no U, and in our tests on such compounds the gap in r²SCAN+U was typically a third of HSE06's."]}}